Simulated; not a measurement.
{"formula": "Rb2TiI4F2", "space_group": "C2/m", "property": "relaxed structure and formation energy", "method": {"name": "r²SCAN+rVV10", "program": "dft"}, "notes": ["A learned potential took the relaxation's first steps, and DFT finished it. No distortion of lower symmetry was looked for, except any that an order of spins or orbitals brings, so the crystal may be unstable against one.", "The values with spin–orbit coupling rest on a further run, with no atom moved. All the others leave it out.", "The hull is built from a list of measured and predicted phases of these elements, in the same method. Most of those were relaxed by a learned potential and then loosely by DFT, which in a few left the potential's cell as it was.", "In our tests the cohesive energies of 22 transition metals missed by 0.4 eV per atom on average, and a compound carries its elements' errors in proportion.", "The formation energy is relative to bcc Rb, ω-Ti (lower in r²SCAN+rVV10 than its usual form), solid I₂ and F₂ molecules.", "Our list of phases has no other structure of this formula, so none was compared."], "caution": "Some of these results are doubtful; see the notes after them.", "structure": {"cell": {"a": 12.287, "b": 8.029, "c": 6.425, "beta": 102.3}, "sites": [["Rb", "4i", 0.3407, 0, 0.1745], ["Ti", "2a", 0, 0, 0], ["I", "8j", 0.104, 0.2452, 0.2802], ["F", "4i", 0.1221, 0, 0.881]], "relaxed_in": "r²SCAN+rVV10", "before_relaxation": {"source": "a calculated one from the Alexandria database", "space_group": "C2/m", "cell": {"a": 12.526, "b": 8.23, "c": 6.907, "beta": 102.57}, "sites": [["Rb", "4i", 0.3398, 0, 0.1628], ["Ti", "2a", 0, 0, 0], ["I", "8j", 0.0996, 0.241, 0.2672], ["F", "4i", 0.1234, 0, 0.8949]]}}, "values": {"formation_energy_eV_per_atom": -1.989, "energy_above_hull_meV_per_atom": 48, "cohesive_energy_eV_per_atom": 3.56, "band_gap_eV": 0.99, "gap_is_direct": false, "least_direct_gap_eV": 1.09, "density_g_per_cm3": 4.1, "volume_Å3_per_atom": 34.41, "magnetic_order": "none", "formation_energy_with_spin_orbit_eV_per_atom": -1.98, "band_gap_with_spin_orbit_eV": 0.95, "least_direct_gap_with_spin_orbit_eV": 1.04, "dimensions_of_bonding": 3, "is_polar": false, "nearest_neighbours_Å": {"Ti–F": 1.82, "Ti–I": 2.79, "Rb–F": 2.93}, "neighbours": {"Rb": "1 F at 2.93 Å and 8 I at 3.69 to 3.99 Å [2 more F at 4.06 Å]", "Ti": "2 F at 1.82 Å (180° apart) and 4 I at 2.79 Å [TiF₂I₄ octahedron]", "I": "1 Ti at 2.79 Å and 4 Rb at 3.69 to 3.99 Å", "F": "1 Ti at 1.82 Å and 1 Rb at 2.93 Å"}, "lowest_mixture_of_other_formulas": [{"formula": "Rb2TiI6", "space_group": "Fm-3m", "share_of_atoms": 0.6, "formation_energy_eV_per_atom": -1.258, "structure_is_by_analogy": true}, {"formula": "RbTiF5", "space_group": "Pmc2_1", "share_of_atoms": 0.311, "formation_energy_eV_per_atom": -3.632, "structure_is_by_analogy": true}, {"formula": "RbI", "space_group": "Fm-3m", "share_of_atoms": 0.089, "formation_energy_eV_per_atom": -1.71, "structure_is_from": "the Materials Project"}], "energy_above_that_mixture_meV_per_atom": 48}, "notes_on_the_results": {"notes": ["The crystal's strongest bonds, judged by their lengths, formed layers before its relaxation, and now form a three-dimensional network. A bond that joins them, Rb–I, has shortened from 4.40 to 3.99 Å.", "No moments survive from a start with parallel spins.", "The band gap is indirect, from the zone-boundary point k = (0, 0, 0.5) to the zone-boundary point k = (1, 0, −0.5). The least direct gap lies at the zone-boundary point k = (0, 0, 0.5). Here k is in the reciprocal axes of the conventional cell.", "At its size, the gap in r²SCAN+rVV10 is typically 20 to 40% too narrow, by our tests, and can be under half the real one."], "on_the_method": {"known_error": "On compounds with a large volume per atom in our tests, it missed measured formation enthalpies by 0.06 eV per atom and volumes by 1.7% on average. Its competing phases and elements may have used any of our builds. Put on one zero, their energies agreed within 0.13 meV per atom in nine of ten, but about one magnetic run in fifty ended in another state."}}, "run_times": {"relaxation_and_ground_state": ["The learned potential PET-MAD, first guess at the structure, which DFT may not use (9 atoms): 12 s on 4 vCPUs (AMD EPYC).", "r²SCAN+rVV10 single point, 3 runs (9 atoms): from 16 s (24 k-points) to 24 s (135 k-points) on 4 vCPUs (Intel Xeon), summing to 59 s.", "r²SCAN+rVV10 relaxation (9 atoms, 30 k-points, 6 steps): 13 s on 16 vCPUs (Intel Xeon).", "r²SCAN+rVV10 single point with band energies (9 atoms, 30 k-points, bands at 75 k-points): 6 s on 16 vCPUs (AMD EPYC).", "r²SCAN+rVV10 single point with band energies, 2 runs (9 atoms, 30 k-points): 24 s (bands at 15 k-points) and 29 s (bands at 39 k-points) on 4 vCPUs (Intel Xeon).", "r²SCAN+rVV10+SOC single point with band energies (9 atoms, 24 k-points, bands at 11 k-points): 12 s on 16 vCPUs (Intel Xeon).", "Together these used 17 vCPU-minutes."]}}